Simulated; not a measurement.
{"formula": "KLiBiF6", "space_group": "P-31c", "property": "magnetic ground state among collinear orders", "method": {"name": "r²SCAN", "program": "dft", "known_error": "On insulators without a U in our tests, it told rightly whether a magnet has a net moment or is an antiferromagnet in 124 of 135, missed measured ordered moments by 0.4 μB on average, and gave an order to 9 of 22 that really have none. Its competing phases and elements may have used any of our builds. Put on one zero, their energies agreed within 0.13 meV per atom in nine of ten, but about one magnetic run in fifty ended in another state."}, "notes": ["The moments are spins alone, and a site's is that within a sphere whose radius is about 0.4 of its atom's shortest bond.", "The values leave out spin–orbit coupling."], "caution": "Some of these results are doubtful; see the notes after them.", "values": {"magnetic_order": "antiferromagnetic", "kind_of_order_is_decided_in_this_method": true, "net_moment_μB_per_formula_unit": 0.0, "site_moments_μB": {"Bi": [0.14, -0.14], "F": [0.12, -0.12]}, "list_of_orders": [{"order": "the ground state's order (spins opposed in 2/3 of the F–F pairs at 2.93 Å and 1/3 at 3.71 Å)", "energy_meV_per_magnetic_atom": -0.9}, {"order": "spins opposed in none of the F–F pairs at 2.93 Å and all at 3.71 Å", "energy_meV_per_magnetic_atom": -0.1}, {"order": "spins opposed in none of the F–F pairs at 2.93 Å and half at 3.71 Å", "energy_meV_per_magnetic_atom": 0.0}, {"order": "parallel spins", "energy_meV_per_magnetic_atom": 0}]}, "structure": {"cell": {"a": 5.517, "c": 11.476}, "sites": [["K", "2b", 0, 0, 0], ["Li", "2c", "1/3", "2/3", 0.25], ["Bi", "2d", "2/3", "1/3", 0.25], ["F", "12i", 0.0122, 0.3778, 0.1491]], "relaxed_in": "r²SCAN", "starting_structure": "a calculated one from the Alexandria database"}, "ground_state": {"method": "r²SCAN", "program": "dft", "energy_above_hull_meV_per_atom": 96}, "notes_on_the_results": {"notes": ["By their coarse meshes of k-points, the list's energies can be several meV off.", "Spins are parallel out to 2.71 Å, and opposed in 2/3 of the F–F pairs at 2.93 Å and in 2/3 at 3.03 Å. Each spin is spread over several atoms or lies between them. The spin density's absolute value adds up to 1.09 μB per formula unit, and the moments within atomic spheres, without their signs, to 0.86. The state that counts as parallel spins has a net moment of 1.00 μB per formula unit.", "This is the lowest state found from 11 collinear starts. The list's distances and energies, per Bi or F atom, are from rougher runs with fewer k-points, on the structure relaxed from parallel spins. With the full k-points, and relaxed only where that promised a gain, this state lies 0.9 meV per Bi or F atom below parallel spins. Relaxing this order promised next to no gain, so its structure is the one to which the parallel start relaxed. The list leaves out the starts that lost their opposed spins, or that were compared only on other k-points.", "The ground state's band edges weren't searched for again with spin–orbit coupling, so its gap with that may be too wide.", "Where a spin is spread over several atoms, as here, the gap in r²SCAN was typically about half of HSE06's in our tests.", "By the formula's charges, its Bi has a partly filled s shell, so in the real crystal those ions may split into two valences, and have no moments. In our tests the lowest forms of BaBiO₃, SrBiO₃ and BiO₂ had two Bi sites and no moments."]}}